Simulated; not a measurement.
{"formula": "Ca3GeO", "space_group": "Pnma", "property": "Seebeck coefficient against doping and temperature", "of": {"carriers": "electrons"}, "method": {"name": "Boltzmann equation at a constant relaxation time, on r²SCAN's bands with spin–orbit coupling", "program": "The DFT code and BoltzTraP2 26.3.1", "known_error": "In our tests on 18 doped crystals with gaps under 1 eV in r²SCAN, it missed 76 measured coefficients by 24 μV/K in the median, and nine in ten by under 100. Our checks add no k-points between the lines that a note describes, so a value can occasionally be off by several times what they show, above all where many bands cross near an edge, as in a supercell."}, "notes": ["The undoped values hang on the gap, and the coefficient above all on the assumption that electrons and holes have the same relaxation time. At 300 K they hold only for a perfect crystal, since a real one's defects can outnumber so few carriers.", "Each mass is that of one parabolic band with as many electrons and the same conductivity or Seebeck coefficient. Those are of the electrons alone, and count the undoped crystal's own among them.", "The values without an axis are for grains of all orientations side by side.", "While one sign of carrier conducts, the coefficient depends on how the relaxation time changes with energy, and not on its length. The second set of values has scattering in proportion to the density of states, which in doped crystals missed measurements by more, nearly always falling short, and sometimes had the wrong sign.", "The highest power factor is sought among the dopings of 10¹⁷ to 10²¹ per cm³ that give the coefficient the carriers' own sign, and leave the Fermi level within 0.5 eV of the gap.", "Doping only moves the Fermi level in the static crystal's bands, which is crude at 10²¹ per cm³. Phonon drag and polarons are left out, and whether the crystal can be so doped or so heated isn't calculated."], "caution": "Some of these results are doubtful; see the notes after them.", "structure": {"cell": {"a": 6.649, "b": 9.413, "c": 6.669}, "sites": [["Ca", "4c", 0.002, 0.25, 0.0384], ["Ca", "8d", 0.2353, 0.0195, 0.7353], ["Ge", "4c", 0.4934, 0.25, -0.0011], ["O", "4a", 0, 0, 0]], "relaxed_in": "r²SCAN", "starting_structure": "a measured one from the Crystallography Open Database"}, "values": {"net_doping_per_cm3": [1e+18, 1e+19, 1e+20, 1e+21], "seebeck_coefficient_microvolt_per_K": {"300 K": [-363, -180, -62, null], "600 K": [-336, -275, -120, -41], "900 K": [-24, -258, -167, -62]}, "seebeck_coefficient_with_scattering_by_density_of_states_microvolt_per_K": {"300 K": [-298, null, -17, null], "600 K": [-251, -201, -52, -4], "900 K": [-4, -182, -89, -9]}, "seebeck_coefficient_by_axis_microvolt_per_K": {"a": {"300 K": [-367, -182, -62, null], "600 K": [-341, -277, -120, -42], "900 K": [-31, -262, -168, -64]}, "b": {"300 K": [null, null, -61, null], "600 K": [null, null, -118, -41], "900 K": [null, null, -165, -61]}, "c": {"300 K": [-367, -183, -63, null], "600 K": [-336, -277, -120, -42], "900 K": [-23, -259, -168, -63]}}, "conductivity_over_relaxation_time_1e18_per_ohm_m_s": {"300 K": [null, null, 9.8, null], "600 K": [0.15, 1.1, 8.9, 47], "900 K": [0.63, 1.1, 7.9, 46]}, "conductivity_over_relaxation_time_by_axis_1e18_per_ohm_m_s": {"a": {"300 K": [0.15, 1.4, 10, null], "600 K": [0.15, 1.2, 9.1, 48], "900 K": [0.64, 1.1, 8.1, 47]}, "b": {"300 K": [null, null, 9.6, null], "600 K": [null, null, 8.7, 46], "900 K": [null, null, 7.8, 44]}, "c": {"300 K": [0.15, 1.4, 9.7, null], "600 K": [0.15, 1.1, 8.8, 47], "900 K": [0.63, 1.1, 7.9, 46]}}, "undoped_seebeck_coefficient_microvolt_per_K": {"300 K": null, "600 K": null, "900 K": 32}, "undoped_seebeck_coefficient_with_scattering_by_density_of_states_microvolt_per_K": {"300 K": null, "600 K": null, "900 K": 36}, "undoped_seebeck_coefficient_by_axis_microvolt_per_K": {"a": {"300 K": null, "600 K": 8, "900 K": 25}, "b": {"300 K": null, "600 K": null, "900 K": null}, "c": {"300 K": null, "600 K": 20, "900 K": 34}}, "undoped_conductivity_over_relaxation_time_1e18_per_ohm_m_s": {"300 K": null, "600 K": 0.095, "900 K": 0.63}, "undoped_conductivity_over_relaxation_time_by_axis_1e18_per_ohm_m_s": {"a": {"300 K": 0.00073, "600 K": 0.095, "900 K": 0.63}, "b": {"300 K": null, "600 K": null, "900 K": null}, "c": {"300 K": 0.00072, "600 K": 0.093, "900 K": 0.62}}, "undoped_carriers_of_each_sign_per_cm3": {"300 K": 2400000000000000.0, "600 K": 3.9e+17, "900 K": 3.2e+18}, "fermi_level_above_the_conduction_band_bottom_eV": {"300 K": [-0.04, 0.03, 0.16, null], "600 K": [-0.15, -0.03, 0.14, 0.49], "900 K": [-0.19, -0.1, 0.1, 0.48]}, "conductivity_mass_in_electron_masses": {"300 K": [null, null, 0.29, null], "600 K": [0.24, 0.25, 0.32, 0.6], "900 K": [0.3, 0.3, 0.36, 0.62]}, "seebeck_mass_in_electron_masses": {"300 K": [0.36, 0.37, 0.45, null], "600 K": [0.41, 0.42, 0.48, 0.69], "900 K": [0.47, 0.47, 0.52, 0.71]}, "highest_power_factor_over_relaxation_time_1e10_W_per_m_K2_s": {"300 K": null, "600 K": 13, "900 K": 23}, "doping_at_that_power_factor_per_cm3": {"300 K": null, "600 K": 7e+19, "900 K": 2e+20}, "seebeck_coefficient_at_that_power_factor_microvolt_per_K": {"300 K": null, "600 K": -136, "900 K": -135}, "gap_of_these_bands_eV": 0.38}, "ground_state": {"method": "r²SCAN", "program": "dft", "energy_above_hull_meV_per_atom": 0, "magnetic_order": "none"}, "notes_on_the_results": {"notes": ["The undoped crystal's own electrons and holes change the coefficient by 10 μV/K or more up to 10¹⁸ per cm³ at 600 K and up to 10¹⁹ at 900 K, and the second set's often at heavier doping and lower temperature too. Those values hang on the gap, and on giving electrons and holes the same relaxation time. r²SCAN usually makes a gap too narrow. HSE06 gives these bands a gap of 0.65 eV.", "The bands have a gap of 0.38 eV, against a gap of 0.43 eV without spin–orbit coupling.", "Within 0.3 eV of their bottom, the conduction bands have minima at Γ (one valley, shared by 2 bands).", "The sums count the calculated bands' states within 1.2 eV of the band edges, with BoltzTraP2's limit on the Fermi function's argument (fd._FD_XMAX) set to 60. For the second set, our script finds the mean squared velocity at each energy in bins of 0.005 meV, on up to eight randomly shifted k-meshes.", "BoltzTraP2 interpolated the bands from 674 k-points that symmetry leaves distinct, and misses further points near the edges by about 1 meV. The crystal's lattice planes lie up to 9.4 Å apart, so each k-point near a band edge was put on a line of 12 across the zone, at right angles to those planes. As a check, the sums were repeated with lines of half as many, and with a Fourier series that is smoother from one line to the next, each time with other random shifts. That changes the given tables of Seebeck coefficients and conductivities by 5% or less, with a coefficient's size taken as at least 86 μV/K and at most 500. Any that it changes by over 5%, or doesn't give, is null, as is an axis's coefficient wherever its conductivity is. So is any mass or power factor that rests on one, or itself changes by over 10%, or whose best doping isn't settled.", "A Seebeck coefficient is also null where the Fermi level would lie over 0.5 eV beyond the gap, which wasn't calculated.", "The remaining notes are on the crystal's structure and ground state.", "In r²SCAN, a gap as narrow as this crystal's is often half the real one, or less."]}, "run_times": {"this_property": ["r²SCAN+SOC single point with band energies, 7 runs (20 atoms, 54 k-points): from 37 s (bands at 26 k-points) to 2.8 min (bands at 162 k-points) on 16 vCPUs, summing to 13 min.", "BoltzTraP2, band interpolation and Boltzmann transport, 3 runs (20 atoms, 15 bands): from 14 s to 20 s (both of those: 674 irreducible k-points) on 4 vCPUs (AMD EPYC), summing to 50 s.", "BoltzTraP2, band interpolation and search for valleys (20 atoms, 15 bands, 194 irreducible k-points): 5 s on 4 vCPUs (AMD EPYC).", "Together these used 3.4 vCPU-hours."]}}